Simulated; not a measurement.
{"formula": "FeCr2O4", "space_group": "Fd-3m", "property": "the elastic constants, and the bulk, shear and Young's moduli", "method": {"name": "small strains, starting from the crystal as relaxed in r²SCAN+D4", "program": "our DFT code", "run_in": "r²SCAN+D4", "as_run": ["Our DFT code strained the relaxed crystal, in r²SCAN+D4."], "in_general": "The cell is strained slightly along each independent direction, its atoms are relaxed, and the elastic constants are read from the stresses, in the ground state's own method and magnetic order. The moduli are Hill's means for a dense polycrystal at 0 K. They say how a perfect crystal gives at first, and nothing of when it yields or breaks. Our DFT code, VASP or ABINIT gives the forces and stresses, and our own scripts fit the constants to them. Outside our DFT code they also relax the atoms, and they correct VASP's stress for its cutoff."}, "notes": ["Our DFT code strained the relaxed crystal, in r²SCAN+D4."], "caution": "Some of these results are doubtful; see the notes after them.", "values": {"bulk_modulus_in_GPa": null, "shear_modulus_in_GPa": null, "Young's_modulus_in_GPa": null}, "structure": {"origin_choice": 2, "cell": {"a": 8.326}, "sites": [["Fe", "8a", 0.125, 0.125, 0.125], ["Cr", "16d", 0.5, 0.5, 0.5], ["O", "32e", 0.2615, 0.2615, 0.2615]], "relaxed_in": "r²SCAN+D4", "starting_structure": "a measured one from the Crystallography Open Database"}, "notes_on_the_results": {"notes": ["Stiffness: no reliable result. By the program dftd4, D4's coefficients change steeply with the strain, as they do at a step in that term, so the stresses give no reliable elastic constants.", "A linear fit to the stresses all the same gives, in GPa, C₁₁ = 271, C₁₂ = 181, C₄₄ = 82.1 (atoms relaxed under strains of about 1%, averaged over magnetic domains). Hill's mean of those gives a bulk modulus of 211 GPa and a shear modulus of 64.6 GPa. These numbers may be far off, and don't count as results."]}, "run_times": {"this_calculation": ["Our DFT code, r²SCAN+D4 relaxation in a fixed cell for the elastic constants, 7 runs (28 atoms, 200 k-points, spin-polarised): from 6.0 min (6 steps) to 14 min (7 steps) on 16 vCPUs, summing to 68 min.", "dftd4, D4 dispersion coefficients under strain (28 atoms): 3 s on 4 vCPUs (AMD EPYC).", "Together these used 18 vCPU-hours."]}}